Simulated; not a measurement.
{"property": "hyperfine couplings of a paramagnetic defect, as ESR and ENDOR would see them", "host": "rutile TiO₂", "formula": "TiO2", "defect": "Mg on a site of Ti next to a vacancy of O", "symbol": "Mg_Ti–v_O", "charge": 1, "spin_S": "1/2", "method": "Every coupling is calculated by DFT, and not measured, in the plane-wave PAW program VASP 6.6.1 (a patched build), with the tensors as in Szász, Hornos, Marsman and Gali (Phys. Rev. B 88, 075202). Each is under its method's name: the screened hybrid HSE06; DD-PBE0, an unscreened hybrid with a share of 1/ε∞ = 0.143 of exact exchange (with ε∞ from r²SCAN in our DFT code); the meta-GGA r²SCAN; or the GGA PBEsol. With less exact exchange a trapped carrier tends to spread further. The cell has 144 sites, on r²SCAN's lattice from our DFT code, with the Γ point alone, a cutoff of 405 eV and the PAW files Mg_pv, O and Ti_sv. The starting structure and the spin came from an earlier search over sites, shapes and spins, in r²SCAN and HSE06 in our DFT code. HSE06 relaxed it at that spin, aiming at forces under 0.05 eV/Å. Each method was then made self-consistent at that one structure and spin, from HSE06's orbitals. The contact term includes VASP's perturbative term for the core's polarisation at O and Ti, which VASP finds with a GGA's potential in every method. It leaves out the frozen core's polarisation at Mg. The calculation is scalar-relativistic, with no spin–orbit coupling, and so has no g shift and no orbital term. It has no vibrations either. Nuclear spins, moments and abundances are from EasySpin's table, after Stone (IAEA INDC(NDS)-0658 and 0650).", "lab_check": "For nuclei other than transition-metal guests' own, the method passed its check against 73 measured couplings of 45 centres: HSE06's median error in a coupling's size was 7%, with 65 within 30%. DD-PBE0's was 7%, r²SCAN's 10% and PBEsol's 19%. HSE06's median error in 16 measured quadrupole couplings' sizes was 8%, and 58 of 71 centres had the point group of their source's model. Signs weren't checked, and many of the measured values were read from abstracts or from others' tables. Another 8 measured centres have no finished calculation.", "known_error": "In tests in HSE06 on a few centres, the largest coupling of the atom with the most spin changed by up to 7% in a cell twice as large (5 centres, in SiC, AlN, Si₃N₄ and HfO₂), by up to 3% with a higher cutoff and finer grids (9 centres), and by under 1% when relaxed further (10). In the first two of those tests, weaker couplings changed by up to 11% and 6%. All of those were at the Γ point. For five more centres in smaller cells of InGaZnO₄, In₂O₃ and ZnO, three of them at a mean-value point, the higher cutoff and finer grids changed none by over 4%. In narrower gaps the spin reaches further, and the errors are larger: for Se⁺ in Si, in PBEsol, 512 sites on a mesh changed the nearest Si's coupling by about 20%, and a weaker one by over a factor of two. Each PAW file was tested on a few small radicals or free ions, against all-electron X2C in PySCF in the same functional, with the coupling's operator by our own code. Each isotope below has VASP's error in a for the worst test with s-like spin, and for the worst with pure p or d spin, whose a comes from polarisation alone, where there was such a test. Those errors are percentages of the all-electron HSE06 value, and a positive one lies on the side away from zero. With p or d spin, much of r²SCAN's and PBEsol's difference from HSE06 in a is this error in the core's treatment, so b and the atoms' spins compare the functionals more fairly. The field gradients weren't tested in that way. Quadrupole couplings of B, Zn, Ga, Ge and In may be somewhat off. Searching 61 defects again, with three times the random moves, found a lower state at 7 of their 183 stable charges (4%).", "definitions": "Couplings are for H = S·A·I, with the state's whole spin S, and include the sign of the isotope's magnetic moment. The isotropic part a is the contact term. The axial part b is half of the dipolar principal value of largest size, so an axial tensor has a + 2b along its axis and a − b across it. At g = 2, 28.0 MHz splits a line by 1 mT. Vzz is the electric field gradient's principal value of largest size, and η is |Vxx − Vyy|/|Vzz|. In the methods other than HSE06, b and Vzz are from the principal values whose axes lie nearest to HSE06's. An atom's spin is the net spin, in electrons, of all the space that is nearer to it than to any other atom, so a vacancy's is shared among its neighbours. The parts by angular momentum are those within its PAW sphere, which misses much of a diffuse orbital and can take in some of a neighbour's. Places are in Å from the defect's middle. They and the axes are in the Cartesian frame of the primitive cell below. A small v is a vacancy.", "notes": ["In the search this charge was never the lowest, at any Fermi level in the gap, so it would be seen only out of equilibrium, as after light or irradiation."], "structure_in_HSE06": {"in_words": "One Mg lies on a 6-fold site of Ti, with 5 O at 1.95 to 2.02 Å. A 3-fold site of O is empty, 2.13 Å from the Mg.", "atoms_as_element_x_y_z_spin": ["Mg 0.49 -0.49 -0.81 0.00", "O 1.36 -1.37 -2.32 0.00", "O 1.22 -1.23 0.89 0.87", "O -0.50 0.49 -2.25 0.00", "O 1.82 1.02 -0.65 0.01", "O -1.02 -1.82 -0.65 0.01", "Ti 0.50 -0.52 2.61 -0.03", "Ti -2.10 2.10 0.80 0.00", "O 1.73 0.92 2.22 0.06", "O -0.94 -1.74 2.23 0.05", "O -2.72 0.96 2.24 0.00", "O -0.97 2.71 2.24 0.00", "O -2.71 0.96 -0.62 0.00", "O -0.96 2.71 -0.62 0.00"]}, "spin_on_all_atoms_by_element": {"HSE06": {"Mg": -0.01, "O": 1.06, "Ti": -0.05}, "DD-PBE0": {"Mg": 0.0, "O": 1.06, "Ti": -0.06}, "r²SCAN": {"Mg": -0.01, "O": 1.07, "Ti": -0.07}, "PBEsol": {"Mg": 0.0, "O": 1.09, "Ti": -0.08}}, "isotopes": {"²⁵Mg": {"I": "5/2", "γ/2π_MHz/T": -2.608, "Q_barn": 0.199, "natural_abundance_percent": 10.0, "tests_on_radicals": {"with s-like spin": {"all_electron_a_in_HSE06_MHz": -177, "VASP's_error_percent": {"HSE06": 0, "r²SCAN": -6, "PBEsol": 0}}, "VASP's_error_in_b_in_HSE06_percent": 1}}, "¹⁷O": {"I": "5/2", "γ/2π_MHz/T": -5.774, "Q_barn": -0.0256, "natural_abundance_percent": 0.038, "tests_on_radicals": {"with s-like spin": {"all_electron_a_in_HSE06_MHz": -275, "VASP's_error_percent": {"HSE06": 3, "r²SCAN": 15, "PBEsol": 6}}, "with pure p spin": {"all_electron_a_in_HSE06_MHz": -58.8, "VASP's_error_percent": {"HSE06": 5, "r²SCAN": 69, "PBEsol": 19}}, "VASP's_error_in_b_in_HSE06_percent": 2}}, "⁴⁷Ti": {"I": "5/2", "γ/2π_MHz/T": -2.404, "Q_barn": 0.302, "natural_abundance_percent": 7.44, "tests_on_radicals": {"with pure d spin": {"all_electron_a_in_HSE06_MHz": 54.8, "VASP's_error_percent": {"HSE06": 21, "r²SCAN": -7}}, "with s-like spin": {"all_electron_a_in_HSE06_MHz": -40.1, "VASP's_error_percent": {"HSE06": -18, "r²SCAN": 28, "PBEsol": -20}}, "VASP's_error_in_b_in_HSE06_percent": 6}}}, "about_the_shells": "No symmetry was imposed on the runs. The approximate point group has those of the crystal's operations that keep the nearby atoms within 0.07 Å (0.2 Å in a flexible network, if its bonds match), and the main spins and their couplings within 15%, in HSE06 or on a mesh if one was run. Spins and tensors are averaged over it, since the supercell and its k-point often have less symmetry than the defect. Where they split like nuclei by more than that, the group found is too low. A shell is the nuclei of one element that lie about as far from the defect's middle and whose principal values match within about 5% of the largest, by symmetry or by chance. Its values are their mean, and its place, neighbours and axis are those of one of them. Only the defect's own atoms, those with the most spin and the most strongly coupled are given, and none that lies nearly as close to the defect's image in the next cell. The values are for one frozen structure, whose spin can be gathered on fewer atoms than ESR finds. A real centre that hops or tunnels between like distortions shows their average, and one on another of the host's sites may differ.", "approximate_point_group": "C1", "shells": [{"nucleus": "²⁵Mg", "count": 1, "role": "the defect's own", "place_Å": "0.49 -0.49 -0.81", "from_the_nearest_atom_with_the_most_spin_Å": 2.0, "neighbours": "5 O at 1.95 to 2.02 Å", "spin_on_each_atom": {"HSE06": -0.005, "DD-PBE0": -0.004, "r²SCAN": -0.005, "PBEsol": -0.003}, "spin_in_its_sphere_in_HSE06": {"s": -0.001, "p": -0.002}, "isotropic_a_MHz": {"HSE06": 3.45, "DD-PBE0": 3.24, "r²SCAN": 3.31, "PBEsol": 2.73}, "axial_b_MHz": {"HSE06": -0.29, "DD-PBE0": -0.28, "r²SCAN": -0.23, "PBEsol": -0.2}, "principal_values_in_HSE06_MHz": [3.78, 3.69, 2.87], "axis_of_b_in_HSE06": "0.40 -0.41 0.82", "quadrupole_coupling_eQVzz/h_MHz": {"HSE06": 11.1, "DD-PBE0": 11.3, "r²SCAN": 11.1, "PBEsol": 11.2}, "η_in_HSE06": 0.16}, {"nucleus": "¹⁷O", "count": 1, "role": "the one with the most spin in HSE06", "place_Å": "1.22 -1.23 0.89", "neighbours": "2 Ti at 1.99 to 2.24 Å and 1 Mg at 2.00 Å", "spin_on_each_atom": {"HSE06": 0.865, "DD-PBE0": 0.797, "r²SCAN": 0.775, "PBEsol": 0.551}, "spin_in_its_sphere_in_HSE06": {"s": 0.013, "p": 0.697}, "isotropic_a_MHz": {"HSE06": -51.1, "DD-PBE0": -40.2, "r²SCAN": -94.6, "PBEsol": -21.2}, "core's_part_of_a_in_HSE06_MHz": 111, "axial_b_MHz": {"HSE06": -129, "DD-PBE0": -120, "r²SCAN": -117, "PBEsol": -80.4}, "principal_values_in_HSE06_MHz": [-309, 79.3, 76.4], "axis_of_b_in_HSE06": "0.70 0.71 0.01", "quadrupole_coupling_eQVzz/h_MHz": {"HSE06": -13.8, "DD-PBE0": -12.5, "r²SCAN": -11.9, "PBEsol": -6.98}, "η_in_HSE06": 0.2}, {"nucleus": "¹⁷O", "count": 1, "place_Å": "1.73 0.92 2.22", "from_the_nearest_atom_with_the_most_spin_Å": 2.58, "neighbours": "3 Ti at 1.93 to 2.14 Å", "spin_on_each_atom": {"HSE06": 0.057, "DD-PBE0": 0.071, "r²SCAN": 0.072, "PBEsol": 0.073}, "spin_in_its_sphere_in_HSE06": {"s": 0.002, "p": 0.052}, "isotropic_a_MHz": {"HSE06": -11.9, "DD-PBE0": -10.2, "r²SCAN": -14.3, "PBEsol": -6.98}, "core's_part_of_a_in_HSE06_MHz": 8.55, "axial_b_MHz": {"HSE06": -10.0, "DD-PBE0": -12.0, "r²SCAN": -12.1, "PBEsol": -11.5}, "principal_values_in_HSE06_MHz": [-32.0, -2.2, -1.55], "axis_of_b_in_HSE06": "-0.12 0.85 0.51", "quadrupole_coupling_eQVzz/h_MHz": {"HSE06": -1.86, "DD-PBE0": -1.78, "r²SCAN": -1.64, "PBEsol": -1.38}, "η_in_HSE06": 0.81}, {"nucleus": "¹⁷O", "count": 1, "place_Å": "-0.94 -1.74 2.23", "from_the_nearest_atom_with_the_most_spin_Å": 2.59, "neighbours": "3 Ti at 1.92 to 2.10 Å", "spin_on_each_atom": {"HSE06": 0.051, "DD-PBE0": 0.064, "r²SCAN": 0.064, "PBEsol": 0.066}, "spin_in_its_sphere_in_HSE06": {"s": 0.002, "p": 0.047}, "isotropic_a_MHz": {"HSE06": -11.1, "DD-PBE0": -9.45, "r²SCAN": -13.1, "PBEsol": -6.5}, "core's_part_of_a_in_HSE06_MHz": 7.67, "axial_b_MHz": {"HSE06": -9.06, "DD-PBE0": -10.8, "r²SCAN": -10.9, "PBEsol": -10.4}, "principal_values_in_HSE06_MHz": [-29.2, -2.3, -1.72], "axis_of_b_in_HSE06": "0.85 -0.11 -0.51", "quadrupole_coupling_eQVzz/h_MHz": {"HSE06": -1.81, "DD-PBE0": -1.71, "r²SCAN": -1.57, "PBEsol": -1.28}, "η_in_HSE06": 0.96}, {"nucleus": "⁴⁷Ti", "count": 1, "place_Å": "0.50 -0.52 2.61", "from_the_nearest_atom_with_the_most_spin_Å": 1.99, "neighbours": "5 O at 1.75 to 1.99 Å", "spin_on_each_atom": {"HSE06": -0.031, "DD-PBE0": -0.031, "r²SCAN": -0.033, "PBEsol": -0.025}, "spin_in_its_sphere_in_HSE06": {"s": -0.002, "p": -0.004, "d": -0.03}, "isotropic_a_MHz": {"HSE06": 4.99, "DD-PBE0": 4.31, "r²SCAN": 6.58, "PBEsol": 3.05}, "core's_part_of_a_in_HSE06_MHz": -1.57, "axial_b_MHz": {"HSE06": -0.19, "DD-PBE0": -0.17, "r²SCAN": -0.19, "PBEsol": -0.08}, "principal_values_in_HSE06_MHz": [5.27, 5.09, 4.6], "axis_of_b_in_HSE06": "0.51 -0.51 0.69", "quadrupole_coupling_eQVzz/h_MHz": {"HSE06": 54.9, "DD-PBE0": 54.0, "r²SCAN": 55.2, "PBEsol": 51.8}, "η_in_HSE06": 0.03}, {"nucleus": "⁴⁷Ti", "count": 1, "place_Å": "2.81 -2.81 0.82", "from_the_nearest_atom_with_the_most_spin_Å": 2.24, "neighbours": "6 O at 1.82 to 2.24 Å", "spin_on_each_atom": {"HSE06": -0.013, "DD-PBE0": -0.014, "r²SCAN": -0.015, "PBEsol": -0.014}, "spin_in_its_sphere_in_HSE06": {"s": -0.001, "p": -0.002, "d": -0.011}, "isotropic_a_MHz": {"HSE06": 2.06, "DD-PBE0": 1.82, "r²SCAN": 2.77, "PBEsol": 1.46}, "core's_part_of_a_in_HSE06_MHz": -0.61, "axial_b_MHz": {"HSE06": -0.09, "DD-PBE0": -0.09, "r²SCAN": -0.13, "PBEsol": -0.09}, "principal_values_in_HSE06_MHz": [2.19, 2.11, 1.88], "axis_of_b_in_HSE06": "-0.03 0.01 1.00", "quadrupole_coupling_eQVzz/h_MHz": {"HSE06": -23.1, "DD-PBE0": -21.3, "r²SCAN": -21.4, "PBEsol": -16.4}, "η_in_HSE06": 0.86}, {"nucleus": "⁴⁷Ti", "count": 2, "place_Å": "-1.94 -2.75 3.77", "from_the_nearest_atom_with_the_most_spin_Å": 4.54, "neighbours": "6 O at 1.87 to 2.10 Å", "spin_on_each_atom": {"HSE06": 0.0, "DD-PBE0": 0.0, "r²SCAN": 0.0, "PBEsol": -0.001}, "spin_in_its_sphere_in_HSE06": {"p": 0.001}, "isotropic_a_MHz": {"HSE06": -0.18, "DD-PBE0": -0.15, "r²SCAN": -0.11, "PBEsol": 0.0}, "core's_part_of_a_in_HSE06_MHz": -0.02, "axial_b_MHz": {"HSE06": -0.23, "DD-PBE0": -0.27, "r²SCAN": -0.27, "PBEsol": -0.24}, "principal_values_in_HSE06_MHz": [-0.66, 0.06, 0.04], "axis_of_b_in_HSE06": "-0.52 -0.57 0.64", "η_in_HSE06": 0.71}, {"nucleus": "⁴⁷Ti", "count": 1, "place_Å": "-1.84 -2.65 -2.10", "from_the_nearest_atom_with_the_most_spin_Å": 4.51, "neighbours": "6 O at 1.86 to 2.04 Å", "spin_on_each_atom": {"HSE06": 0.001, "DD-PBE0": 0.001, "r²SCAN": 0.0, "PBEsol": 0.0}, "spin_in_its_sphere_in_HSE06": {"d": 0.001}, "isotropic_a_MHz": {"HSE06": -0.3, "DD-PBE0": -0.32, "r²SCAN": -0.41, "PBEsol": -0.18}, "core's_part_of_a_in_HSE06_MHz": 0.02, "axial_b_MHz": {"HSE06": -0.11, "DD-PBE0": -0.12, "r²SCAN": -0.12, "PBEsol": -0.1}, "principal_values_in_HSE06_MHz": [-0.52, -0.2, -0.19], "axis_of_b_in_HSE06": "0.42 0.57 0.71", "quadrupole_coupling_eQVzz/h_MHz": {"HSE06": -22.4, "DD-PBE0": -21.8, "r²SCAN": -21.5, "PBEsol": -20.5}, "η_in_HSE06": 0.22}], "agreement_between_methods": {"about": "Each is against HSE06. The overlap is 1 − Σ|s − s′|/Σ(|s| + |s′|) over all atoms, and is 1 where their spins are the same. The counts and the mean are over the shells above that have a principal value of 5 MHz or more in HSE06, and the mean is of the changes' sizes, in the principal value whose axis lies nearest to that of HSE06's largest.", "DD-PBE0": {"overlap_of_the_atoms'_spins": 0.93, "shells_with_the_same_sign_of_a": "4 of 4", "same_strongest_shell": true, "mean_change_in_the_largest_principal_value_percent": 9}, "r²SCAN": {"overlap_of_the_atoms'_spins": 0.91, "shells_with_the_same_sign_of_a": "4 of 4", "same_strongest_shell": true, "mean_change_in_the_largest_principal_value_percent": 19}, "PBEsol": {"overlap_of_the_atoms'_spins": 0.7, "shells_with_the_same_sign_of_a": "4 of 4", "same_strongest_shell": true, "mean_change_in_the_largest_principal_value_percent": 23}}, "host_crystal": {"space_group": "P4_2/mnm", "primitive_cell_Å": ["0.0000 0.0000 2.9532", "4.5962 0.0000 0.0000", "0.0000 4.5962 0.0000"], "supercell_matrix": [[3, 0, 2], [-3, 2, 0], [-3, 0, 2]], "nearest_image_Å": 12.8}, "run_times": ["a rough start in PBEsol or PBEsol+U, an HSE06 relaxation, and the couplings in HSE06 and then in the three other methods, in VASP (143 atoms): 7,637 s on 16 vCPUs (AMD EPYC)."]}